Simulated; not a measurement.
{"material": "amorphous La₅₄Hf₄₆ oxynitride with 33% N", "family": "amorphous high-κ oxides", "design": {"base": "La", "second": "Hf", "second_percent": 46, "third": null, "third_percent": 0, "fourth": null, "fourth_percent": 0, "nitrogen": 33}, "nominal_atomic_percent": {"Hf": 18.51, "La": 21.73, "N": 19.72, "O": 40.04}, "method": "One cell of this glass, which learned potentials quenched from the melt and DFT then relaxed. One cell's values scatter about the glass's. Springs kept the hot anions from pairing. So fast a quench leaves more disorder than a real glass has, and the composition may really crystallise or unmix. VASP then calculated the cells in r²SCAN+rVV10 at one k-point, without spin. A learned potential proposes how the ions follow a strain or a field, and directions in which it slides are pinned. That can leave one cell's modulus a fifth too high. The moduli are Voigt's averages, an upper bound. Neighbours are counted within 1.32 times the cation's usual distance to its three nearest anions, and their means are over the cations. The mean bond length averages each kind of bond's median. The formation energy is from the elements' crystals and molecules, with no correction. The electrons' responses are plain r²SCAN's. The spectrum is of independent electrons on a finer mesh, with the empty bands raised by HSE06's shift. Tauc's line is fitted where α is 30,000 to 200,000 per cm, and no gap is given where it ends well below the cells' lowest transitions. The index is at 633 nm, from ε∞ in a finite field, with that spectrum's dispersion.", "check_against_measurements": {"summary": "Against measurements on dense films and bulk glasses of oxides and oxynitrides, this method's mean error, and its root-mean-square error in a change, were: density 1% low and 5% (45 cases); Young's modulus 18% low and 21% (29 cases); index 1% high and 3% (34 cases); dielectric constant κ 3% low and 37% (76 cases); Tauc gap 13% low and 23% (31 cases, and 1 with no value). Over amorphous materials of all sorts, they were 1% high and 2% for 50 bond lengths, and 1% high and 13% for 53 coordination numbers. No formation energy or thermal conductivity was compared.", "properties": {"density": {"bar": "met", "least_change_taken_as_resolved": "12%"}, "Young's modulus": {"bar": "missed, with an error in a change of 21% (23% among films), against a bar of 11% and 64% for predicting no change", "least_change_taken_as_resolved": "26%"}, "refractive index": {"bar": "missed, with an error in a change of 4.1% among films, against a bar of 3.5% and 19% for predicting no change", "least_change_taken_as_resolved": "7%"}, "dielectric constant κ": {"bar": "missed, with an error in a change of 37% (45% among films), against a bar of 15% and 90% for predicting no change", "least_change_taken_as_resolved": "57%"}, "Tauc gap": {"bar": "missed, with an error in a change of 23%, against a bar of 9% and 39% for predicting no change", "least_change_taken_as_resolved": "26%"}, "mean bond length": {"bar": "missed, with an error in a change of 2.7% among films, against a bar of 2% and 22% for predicting no change", "least_change_taken_as_resolved": "4%"}, "mean coordination number": {"bar": "missed, with an error in a change of 13% (15% among films), against a bar of 10% and 69% for predicting no change", "least_change_taken_as_resolved": "17%"}}}, "known_limit": "In the comparison with measurements, five of nine films with much La or Zr had a calculated κ of 1.6 to 1.8 times the measured one, though two of LaLuO₃ had a third too little. So a rise in κ that comes from adding either may not be real.", "atoms_in_the_cell": {"Hf": 19, "La": 22, "N": 20, "O": 41}, "density_g_per_cm3": 7.462, "youngs_modulus_gpa": 86.549, "mean_coordination": 5.951, "mean_bond_length_angstrom": 2.33, "formation_energy_ev_per_atom": -3.004, "static_dielectric_constant": 24.045, "refractive_index": 2.272, "tauc_gap_ev": 3.119, "bulk_modulus_gpa": 73.391, "shear_modulus_gpa": 33.2, "electronic_dielectric_constant": 4.873, "hse06_gap_between_levels_at_gamma_ev": 3.414, "failures": [], "structure_from_the_learned_potential": {"cubic_cell_side_angstrom": 11.836, "positions_angstrom": {"Hf": [[3.041, 9.35, 5.92], [5.466, 9.939, 3.574], [0.15, 8.578, 5.142], [8.603, 8.935, 3.227], [8.91, 6.746, 10.759], [1.521, 1.634, 11.207], [0.115, 1.978, 2.392], [3.29, 3.482, 4.274], [7.996, 0.719, 1.373], [7.552, 1.274, 7.295], [11.1, 10.806, 2.406], [6.244, 8.936, 6.478], [0.522, 10.448, 11.225], [10.461, 2.547, 7.509], [11.44, 11.472, 8.277], [4.735, 0.535, 6.478], [9.409, 9.933, 11.805], [2.357, 7.352, 10.899], [6.131, 4.321, 6.61]], "La": [[10.153, 1.222, 10.759], [9.5, 11.243, 5.351], [7.745, 3.656, 9.903], [2.92, 3.022, 7.968], [3.619, 0.553, 2.224], [9.137, 5.791, 6.919], [6.631, 2.515, 4.023], [11.181, 7.184, 1.774], [11.713, 4.744, 10.513], [1.353, 0.539, 5.21], [7.577, 10.444, 9.236], [9.091, 4.159, 1.81], [5.768, 6.757, 9.002], [3.486, 10.54, 9.086], [5.432, 1.089, 10.755], [2.955, 7.626, 2.76], [3.549, 6.223, 6.163], [5.026, 4.513, 1.039], [6.502, 6.324, 3.877], [11.834, 7.855, 8.363], [5.608, 8.745, 0.399], [0.341, 5.014, 4.708]], "N": [[7.522, 9.393, 4.874], [4.931, 4.58, 4.961], [1.864, 2.045, 3.313], [4.549, 8.562, 4.738], [6.36, 11.172, 7.18], [4.157, 9.817, 2.033], [9.058, 10.811, 1.965], [10.098, 5.729, 0.22], [1.752, 7.929, 6.461], [11.228, 9.303, 0.801], [5.876, 2.288, 6.621], [8.104, 8.603, 11.184], [0.994, 0.234, 9.844], [0.497, 0.159, 0.945], [1.836, 9.17, 10.29], [10.557, 9.424, 3.869], [9.658, 0.496, 7.799], [10.108, 6.363, 9.133], [10.609, 10.457, 10.054], [11.21, 0.566, 3.732]], "O": [[7.287, 8.45, 8.124], [8.89, 6.97, 2.983], [7.658, 4.658, 5.276], [6.056, 6.844, 6.327], [0.339, 1.372, 7.228], [10.467, 3.069, 9.411], [8.467, 2.042, 2.744], [11.782, 2.693, 0.255], [1.669, 9.975, 4.505], [4.373, 8.804, 7.562], [7.171, 5.794, 10.831], [11.537, 10.13, 6.8], [8.112, 1.094, 5.345], [4.907, 6.657, 1.99], [6.839, 4.47, 2.367], [2.132, 4.309, 6.078], [6.779, 8.951, 2.323], [4.94, 11.774, 4.417], [7.188, 5.177, 8.196], [1.805, 3.225, 10.026], [10.864, 7.253, 6.227], [4.315, 7.146, 10.867], [8.32, 11.628, 11.336], [4.517, 2.792, 2.747], [3.253, 1.906, 5.77], [8.624, 2.378, 0.152], [6.061, 0.632, 1.44], [2.986, 11.163, 6.781], [3.343, 1.234, 0.031], [2.521, 5.231, 3.605], [5.463, 10.414, 10.376], [4.47, 4.927, 7.882], [1.389, 6.309, 9.551], [7.29, 1.334, 9.35], [10.863, 4.174, 6.462], [11.152, 3.807, 2.941], [5.718, 3.316, 11.015], [1.631, 6.908, 0.839], [4.112, 0.994, 8.569], [0.635, 7.219, 3.734], [8.516, 3.089, 7.52]]}}, "structure_relaxed_by_dft": {"cubic_cell_side_angstrom": 11.8, "positions_angstrom": {"Hf": [[3.11, 9.406, 5.745], [5.45, 9.823, 3.479], [0.203, 8.569, 5.077], [8.601, 8.878, 3.215], [8.888, 6.769, 10.66], [1.52, 1.664, 11.245], [0.073, 2.005, 2.43], [3.265, 3.449, 4.355], [8.009, 0.722, 1.479], [7.48, 1.252, 7.3], [11.152, 10.752, 2.465], [6.325, 8.965, 6.437], [0.505, 10.458, 11.203], [10.348, 2.573, 7.439], [11.383, 11.46, 8.27], [4.648, 0.492, 6.57], [9.38, 9.949, 0.032], [2.302, 7.366, 10.777], [6.179, 4.28, 6.599]], "La": [[10.019, 1.277, 10.693], [9.456, 11.231, 5.327], [7.666, 3.687, 9.897], [3.018, 3.072, 8.035], [3.493, 0.449, 2.265], [9.087, 5.87, 6.828], [6.611, 2.503, 3.999], [11.147, 7.13, 1.743], [11.695, 4.753, 10.455], [1.316, 0.548, 5.276], [7.696, 10.431, 9.208], [9.044, 4.194, 1.839], [5.794, 6.794, 8.874], [3.581, 10.301, 9.056], [5.453, 0.999, 10.783], [2.945, 7.508, 2.664], [3.585, 6.247, 6.126], [4.865, 4.294, 1.099], [6.456, 6.28, 3.811], [0.057, 7.857, 8.262], [5.696, 8.597, 0.33], [0.36, 5.023, 4.711]], "N": [[7.522, 9.466, 4.808], [4.949, 4.551, 4.958], [1.781, 2.122, 3.408], [4.526, 8.377, 4.559], [6.344, 11.119, 7.189], [4.181, 9.776, 1.916], [9.064, 10.771, 2.034], [10.03, 5.725, 0.165], [1.84, 7.999, 6.362], [11.206, 9.293, 0.808], [5.785, 2.261, 6.664], [8.114, 8.602, 11.18], [0.882, 0.32, 9.894], [0.628, 0.176, 1.049], [1.669, 9.142, 10.129], [10.536, 9.377, 3.874], [9.571, 0.487, 7.804], [10.113, 6.408, 9.059], [10.5, 10.516, 10.067], [11.158, 0.576, 3.754]], "O": [[7.419, 8.454, 8.022], [8.904, 6.881, 3.027], [7.663, 4.627, 5.214], [6.161, 6.848, 6.259], [0.254, 1.389, 7.225], [10.398, 3.116, 9.333], [8.556, 2.071, 2.802], [11.696, 2.682, 0.254], [1.667, 10.027, 4.395], [4.437, 8.762, 7.405], [7.108, 5.88, 10.73], [11.49, 10.134, 6.766], [8.031, 1.094, 5.351], [4.808, 6.532, 1.736], [6.753, 4.382, 2.352], [2.154, 4.303, 6.119], [6.764, 8.678, 2.346], [4.63, 11.397, 4.604], [7.228, 5.207, 8.148], [1.849, 3.261, 10.062], [10.931, 7.191, 6.13], [4.236, 7.496, 10.54], [8.208, 11.603, 11.404], [4.448, 2.648, 2.853], [3.229, 1.873, 5.827], [8.519, 2.402, 0.197], [6.102, 0.593, 1.784], [2.905, 11.079, 6.868], [3.375, 1.311, 0.131], [2.578, 5.234, 3.632], [5.544, 10.37, 10.331], [4.537, 4.942, 7.871], [1.427, 6.283, 9.415], [7.309, 1.338, 9.379], [10.76, 4.18, 6.384], [11.13, 3.895, 2.918], [5.645, 3.282, 10.971], [1.567, 6.78, 0.713], [4.107, 0.902, 8.65], [0.676, 7.212, 3.667], [8.397, 3.092, 7.475]]}}, "run_times": ["melt and quench on the learned potential PET-MAD-S 1.6 (with VASP's single points, to correct its pressure), 6 runs (99 to 102 atoms): 5,441 to 11,297 s each on 4 vCPUs (AMD EPYC).", "r²SCAN+rVV10 relaxation in VASP, 6 runs (99 to 102 atoms): 1,081 to 3,230 s each on 16 vCPUs (AMD EPYC).", "r²SCAN response to a field in VASP, 4 runs (99 to 102 atoms): 2,163 to 5,743 s each on 16 vCPUs (AMD EPYC).", "r²SCAN+rVV10 force constants in VASP, 4 runs (99 to 102 atoms): 1,312 to 2,074 s each on 16 vCPUs (AMD EPYC, Intel Xeon).", "r²SCAN+rVV10 elastic constants in VASP, 6 runs (99 to 102 atoms): 1,622 to 4,719 s each on 16 vCPUs (AMD EPYC).", "HSE06 levels in VASP, 4 runs (99 to 102 atoms): 442 to 684 s each on 16 vCPUs (AMD EPYC).", "r²SCAN optical spectrum in VASP, 4 runs (99 to 102 atoms): 892 to 1,222 s each on 16 vCPUs (AMD EPYC)."]}